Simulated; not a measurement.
{"formula": "AlAs", "space_group": "F-43m", "property": "a dopant's or impurity's charge states, levels and formation energy", "of": {"defect": "P on As's site"}, "series": ["Guests on As's site in AlAs (F-43m)", "P on As's site in different crystals"], "results": {"r²SCAN": {"method": {"name": "r²SCAN supercell at one k-point, searched from several starting structures in PBEsol, corrected for its size, and set against HSE06's band edges, with the energies of the states that are stable or nearly so from a larger supercell of 128 atoms", "program": "VASP 6.6.1 for the supercells and the alignment of the band edges, and our DFT code for the host's permittivities, gap in HSE06 and competing phases, with our own scripts for the search, the relaxations and the size correction", "known_error": "As it's run here, against 16 measured levels of s and p elements on a site (12 in Si or Ge), this method was 0.09 eV off on average, or 7% of the gap (34% at worst), where guessing mid-gap is 31% off. That passed our mark. It gave no value for 2 more. The tests of the method as it's run here weren't blind: the calculation, and our rules for which values count, were refined after results on those cases had been seen, though nothing was fitted to them. Formation energies were checked only for 8 interstitial 3d metals in Si, and were 0.43 eV (16%) from measured ones on average, and mostly too low.", "formation_energies": "They are VASP's, all shifted by under 0.01 eV, which is our DFT code's difference from it on single points at a charge of 0, each with its own elements. That is because VASP's PAW files here are lighter."}, "values": {"host_band_gap_in_HSE06_eV": 2.09, "stable_charges": [0], "transition_levels": [], "formation_energy_with_fermi_level_at_valence_band_top_eV": {"0": 0.04}, "formation_energy_with_fermi_level_in_mid_gap_eV": 0.04, "growth_for_these_energies": {"favours_the_defect": "most", "chemical_potentials_from_elements_at_0_K_eV": {"P": -0.24, "As": 0.0}, "in_equilibrium_with": ["solid AlP from the Materials Project"]}}, "bader_charges": {"method": "Bader's partition of r²SCAN's density in our DFT code, on VASP's structures and spins, in units of e. They are usually much smaller than formal charges.", "by_the_cell's_charge": {"0": {"guest": -2.2, "atom_that_it_replaces": -2.11, "nearest_neighbours": [{"element": "Al", "count": 4, "mean_charge": 2.12, "in_the_perfect_crystal": 2.11}]}}}, "second_code": {"method": "Our DFT code repeated the stable states in r²SCAN as single points on VASP's structures and spins, with its own PAW files and its own energies of the elements. It then searched each for a lower electronic state, with the spin free and the atoms held. The structures, the band edges, any change in a larger supercell and any hydrogen-like estimate are taken from the first calculation, so those aren't checked.", "formation_energy_from_the_elements_in_mid_gap": {"VASP_eV": -0.2, "dft_eV": -0.2, "difference_as_percent": -2.0}, "search_by_charge": {"0": "It found no state more than 0.05 eV lower."}}}, "HSE06": {"method": {"name": "HSE06 supercell at one k-point, with the atoms relaxed from where r²SCAN left them after a search in PBEsol, and corrected for its size, with r²SCAN's changes of energy in a larger supercell of 128 atoms", "program": "Our DFT code, after the semilocal runs in VASP 6.6.1, with our own scripts for the search, the relaxations and the size correction", "known_error": "As it's run here, against 18 measured levels of s and p elements on a site (13 in Si or Ge), this method was 0.08 eV off on average, or 9% of the gap (36% at worst), and mostly too high, where guessing mid-gap is 32% off. That passed our mark. The tests of the method as it's run here weren't blind: the calculation, and our rules for which values count, were refined after results on those cases had been seen, though nothing was fitted to them."}, "values": {"host_band_gap_eV": 2.09, "stable_charges": [0], "transition_levels": []}}, "DD-RSH-CAM": {"method": {"name": "DD-RSH-CAM supercell at one k-point, with the atoms relaxed from where r²SCAN left them after a search in PBEsol, and corrected for its size, with r²SCAN's changes of energy in a larger supercell of 128 atoms", "program": "Our DFT code, after the semilocal runs in VASP 6.6.1, with our own scripts for the search, the relaxations and the size correction", "known_error": "As it's run here, against 16 measured levels of s and p elements on a site (13 in Si or Ge), this method was 0.10 eV off on average, or 10% of the gap (42% at worst), and mostly too high, where guessing mid-gap is 31% off. That passed our mark. It gave no value for 2 more. The tests of the method as it's run here weren't blind: the calculation, and our rules for which values count, were refined after results on those cases had been seen, though nothing was fitted to them."}, "values": {"host_band_gap_eV": 2.23, "stable_charges": [0], "transition_levels": []}}}, "agreement": "The functionals r²SCAN, HSE06 and DD-RSH-CAM agree that this defect stays neutral, with no donor or acceptor level. These results aren't independent: the hybrids start from r²SCAN's structures and spins, or from each other's, and try no other charge, and r²SCAN takes HSE06's band edges.", "formation_energy_from_the_elements_in_mid_gap": {"about": "The guest comes from its element at 0 K, and any atom that it replaces returns to its own, so no compound limits their chemical potentials. The Fermi level is in the middle of HSE06's gap, and each method has its own lowest charge there. The elements have r²SCAN's structures and magnetic orders in each method, but for weak moments and moves worth under 0.05 eV, and any change that r²SCAN found in a larger supercell is added in each. Unless it's noted otherwise, the r²SCAN and rev-vdW-DF2 values are VASP's, shifted by our DFT code's difference from it on single points in r²SCAN. The HSE06 value comes from the same code and supercells as its levels, with no dispersion forces. The rev-vdW-DF2 value comes from single points in VASP on r²SCAN's structures and spins, at each charge within 0.5 eV of the lowest in r²SCAN. HSE06's and rev-vdW-DF2's formation energies haven't been checked against measurements.", "r²SCAN": {"program": "VASP, shifted towards our DFT code", "charge": 0, "energy_eV": -0.2}, "HSE06": {"program": "our DFT code", "charge": 0, "energy_eV": -0.2, "by_charge_with_fermi_level_at_valence_band_top_eV": {"0": -0.2}}, "rev-vdW-DF2": {"program": "VASP, shifted towards our DFT code", "charge": 0, "energy_eV": -0.26}, "agreement": {"on_the_sign": "they agree", "spread_eV": 0.06, "spread_as_percent_of_the_mean_size": 27}}, "explaining_quantities": {"about": "These are for the first supercell, and the charges that came out stable, except those whose energy is only an estimate. Each functional relaxes from the last one's structure, and stops once it's predicted to gain under 8 meV more (16 in r²SCAN, after its first step), so distances may be a few hundredths of an Å off its own minimum, or still the last one's. One k-point can split bonds that should be equal, by as much as 6% for a soft centre in a narrow gap, and so a splitting of that size doesn't show a real distortion. A guest's move off its site may be false too. Orbitals are Kohn–Sham ones at the supercell's one k-point, which misses the band edges, and count from that functional's own valence-band top with no correction for the cell's charge, so they aren't transition levels. The nearest atoms needn't all be bonded.", "host_band_edges_on_r²SCAN's_structure_with_the_mean_potentials_aligned": {"r²SCAN": {"valence_band_top_eV": 0.0, "conduction_band_bottom_eV": 1.81}, "HSE06": {"valence_band_top_eV": -0.24, "conduction_band_bottom_eV": 1.85}}, "host_static_permittivity_in_r²SCAN_principal_values": [10.2, 10.2, 10.2], "r²SCAN": {"moments_and_shares": "within VASP's atomic spheres", "nearest_atoms_of_the_replaced_atom_Å": {"Al": [2.46, 2.46, 2.46, 2.46]}, "by_charge": {"0": {"no_atom_moved_in_this_functional": true, "nearest_atoms_Å": {"Al": [2.4, 2.4, 2.4, 2.4]}, "guest_off_its_site_Å": 0.0, "largest_move_of_a_host_atom_Å": 0.06, "the_cell's_moment_μB": 0, "highest_filled_orbital": {"eV": -0.08, "percent_on_the_guest": 2}, "lowest_empty_orbital": {"eV": 2.35, "percent_on_the_guest": 1}}}}, "HSE06": {"moments_and_shares": "Hirshfeld's and Voronoi's, in our DFT code", "nearest_atoms_of_the_replaced_atom_Å": {"Al": [2.46, 2.46, 2.46, 2.46]}, "by_charge": {"0": {"no_atom_moved_in_this_functional": true, "nearest_atoms_Å": {"Al": [2.4, 2.4, 2.4, 2.4]}, "guest_off_its_site_Å": 0.0, "largest_move_of_a_host_atom_Å": 0.06, "the_cell's_moment_μB": 0, "highest_filled_orbital": {"eV": -0.13, "percent_on_the_guest": 2}, "lowest_empty_orbital": {"eV": 2.65, "percent_on_the_guest": 2}}}}, "DD-RSH-CAM": {"moments_and_shares": "Hirshfeld's and Voronoi's, in our DFT code", "nearest_atoms_of_the_replaced_atom_Å": {"Al": [2.46, 2.46, 2.46, 2.46]}, "by_charge": {"0": {"no_atom_moved_in_this_functional": true, "nearest_atoms_Å": {"Al": [2.4, 2.4, 2.4, 2.4]}, "guest_off_its_site_Å": 0.0, "largest_move_of_a_host_atom_Å": 0.06, "the_cell's_moment_μB": 0, "highest_filled_orbital": {"eV": -0.13, "percent_on_the_guest": 2}, "lowest_empty_orbital": {"eV": 2.79, "percent_on_the_guest": 2}}}}}, "structure": {"host": {"relaxed_in": "r²SCAN", "relaxed_by": "our DFT code", "cell": {"a": 5.679}, "sites": [["Al", "4a", 0, 0, 0], ["As", "4c", 0.25, 0.25, 0.25]], "starting_structure": "a measured one from the Crystallography Open Database"}, "defect_in_r²SCAN": {"supercell_vectors_Å": [[-8.518, 0.0, 8.518], [0.0, 8.518, 8.518], [-8.518, 8.518, 0.0]], "the_16_nearest_atoms_from_the_guest_by_charge_Å": {"0": [["Al", -1.38, -1.39, -1.38], ["Al", 1.38, -1.39, 1.39], ["Al", 1.38, 1.38, -1.39], ["Al", -1.39, 1.39, 1.39], ["As", 2.83, 2.83, 0.0], ["As", 0.0, 2.83, 2.83], ["As", 2.83, 0.0, 2.83], ["As", 2.83, -2.83, 0.0], ["As", 0.0, -2.83, -2.83], ["As", -2.83, 2.83, 0.0], ["As", -2.83, -0.01, -2.83], ["As", 2.83, 0.0, -2.83], ["As", 0.0, 2.83, -2.83], ["As", -2.83, 0.0, 2.83], ["As", 0.0, -2.83, 2.83], ["As", -2.83, -2.83, 0.0]]}}}, "notes": {"on all the methods": ["Charges from +2 to −2 were calculated, in a supercell of 54 atoms whose images lie 12.0 Å apart. There, at one mean-value k-point, away from Γ, VASP relaxed 18 defect structures with PBEsol, and then, with r²SCAN, the best at each charge that the defect held. A relaxation stops, often at its first step in the second functional, once it is predicted to gain under 4 meV more in the first or 8 meV in the second (16 after its first step), and that gain is counted. One that runs out of steps may have up to 50 meV left. The size correction (after Kumagai and Oba) uses a static permittivity of 10.3. Of the structures in PBEsol, 4 began from random distortions, at a charge of 0. Where PBEsol left other forms near the best there, the lowest few were relaxed in r²SCAN too. That stage found no clearly lower state that is counted.", "At a charge of 0, it has 4 Al at 2.40 Å, where As had 4 Al at 2.46 Å.", "An electron that might trap itself beside it wasn't sought.", "Only the nearest neighbours are listed, so longer bonds may be left out.", "Every value leaves out spin–orbit coupling, which in r²SCAN narrows the host's gap by 0.09 eV (5%).", "The host was relaxed with its symmetry kept. On a coarser k-mesh that both codes took, VASP's gap with the supercell's PAW files differs from our DFT code's in HSE06 by +0.011 eV (+0.5%), and in DD-RSH-CAM by +0.055 eV (+2.5%). The conduction-band bottom is set by our DFT code's gap, so depths below it from VASP's cells would change by as much against VASP's own.", "DD-RSH-CAM's share of exact exchange comes from the electronic permittivity in r²SCAN, and wasn't made self-consistent. Fitted to the screening in the random-phase approximation on r²SCAN's bands, its inverse range is 1.19 Å⁻¹.", "The search can still miss a lower structure. In 91 settled defects of a random sample, twelve further random starting structures at each charge that they held lowered the least energy at some Fermi level by over 0.1 eV in 11, in r²SCAN's first supercell. The median of those falls was 0.4 eV (17% of the gap), and the largest 1.9 eV. Counting unstable charges too, 27 of 424 states fell by over 0.1 eV. This record's values include no such further random structures.", "To scale any error here, 0.1 eV is 4.8% of this crystal's gap in HSE06. The tests and other runs of ours that the methods' notes cite mostly used earlier builds of the programs."], "on r²SCAN": ["Aligned by the mean electrostatic potential, HSE06's valence-band top lies 0.24 eV below r²SCAN's, and its conduction-band bottom 0.05 eV above r²SCAN's, whose gap is 1.81 eV with the supercell's settings. Unless it is said below, a deep level stays put while those edges move, so its depth changes by that edge's shift.", "With r²SCAN, VASP also relaxed the states that are stable or nearly so in a larger supercell, of 128 atoms whose images lie 16.1 Å apart, and corrected them likewise. That changed their energies by −0.01 eV at 0. The results include those changes, while the structures are the first cell's. Any other charge takes the change of the nearest one that was repeated. Counting from the valence-band top, the first cell alone gave no level in the gap.", "The defect is neutral at every Fermi level, with no level in the gap.", "The chemical potentials rest on energies at 0 K in r²SCAN, by our DFT code, of the elements, the host and any competing phases, each relaxed within its symmetry and searched for lower magnetic states in small cells. Those phases were picked from lists of known and predicted crystals by earlier calculations and learned potentials' estimates, so one may have been missed. Unmeasured cells that seem to be only the host with a little of the guest weren't counted.", "The formation energy depends only on the difference between the two chemical potentials, and other pairs may give the same."], "on HSE06": ["Our DFT code then relaxed the perfect cell and one of the defect's structures in HSE06, on the same lattice. The perfect cell's atoms hardly moved. The valence-band top is the perfect cell's highest level, moved by HSE06's step from its k-point to the true top, and the gap of 2.1 eV is HSE06's by our DFT code.", "At each structure's end our DFT code searched for a lower electronic state, with the net spin free. The atoms were held in that search, so it can miss a state that is lower only once they have moved. For the states that count it found none more than 0.03 eV lower.", "With r²SCAN, VASP also relaxed the states that are stable or nearly so in a larger supercell, of 128 atoms whose images lie 16.1 Å apart, and corrected them likewise. That changed their energies by −0.01 eV at 0. HSE06 wasn't run in that cell, and its energies at those charges are given the same changes. Any other charge takes the change of the nearest one that was repeated.", "The defect is neutral at every Fermi level, with no level found in the gap. No positive state was found to be stable in the gap. No negative state was found to be stable in the gap.", "Counting from the valence-band top, the study from r²SCAN's energies, in the same gap, has no level in the gap.", "The defect's own relaxation in HSE06 gained 0.00 eV at 0."], "on DD-RSH-CAM": ["Our DFT code then relaxed the perfect cell and one of the defect's structures in DD-RSH-CAM, on the same lattice. The perfect cell's atoms hardly moved. The valence-band top is the perfect cell's highest level, moved by DD-RSH-CAM's step from its k-point to the true top, and the gap of 2.2 eV is DD-RSH-CAM's by our DFT code. DD-RSH-CAM's share of exact exchange falls from 100% at short range to 12% at long range, which is the inverse of the crystal's electronic permittivity, and is half way between at 0.4 Å.", "At each structure's end our DFT code searched for a lower electronic state, with the net spin free. The atoms were held in that search, so it can miss a state that is lower only once they have moved. For the states that count it found none more than 0.03 eV lower.", "With r²SCAN, VASP also relaxed the states that are stable or nearly so in a larger supercell, of 128 atoms whose images lie 16.1 Å apart, and corrected them likewise. That changed their energies by −0.01 eV at 0. DD-RSH-CAM wasn't run in that cell, and its energies at those charges are given the same changes. Any other charge takes the change of the nearest one that was repeated.", "The defect is neutral at every Fermi level, with no level found in the gap. No positive state was found to be stable in the gap. No negative state was found to be stable in the gap.", "Counting from the valence-band top, the study from r²SCAN's energies, in HSE06's gap of 2.1 eV, has no level in the gap.", "The defect's own relaxation in DD-RSH-CAM gained 0.00 eV at 0."]}, "run_times": ["HSE06 single point, with a search for lower states, in our DFT code (54 atoms): 133 s on 8 vCPUs (AMD EPYC).", "HSE06 relaxation, with a search for lower states, in our DFT code, 2 runs (54 atoms): 56 to 208 s each on 8 vCPUs (AMD EPYC, Intel Xeon).", "HSE06 band edges of the host in our DFT code (2 atoms): 4 s on 16 vCPUs (AMD EPYC).", "DD-RSH-CAM single point, with a search for lower states, in our DFT code (54 atoms): 137 s on 8 vCPUs (AMD EPYC).", "DD-RSH-CAM relaxation, with a search for lower states, in our DFT code, 2 runs (54 atoms): 70 to 278 s each on 8 vCPUs (AMD EPYC, Intel Xeon).", "DD-RSH-CAM band edges of the host in our DFT code (2 atoms): 8 s on 16 vCPUs (AMD EPYC).", "HSE06 single point of a reference in our DFT code, 2 runs (2 to 4 atoms): 9 to 28 s each on 8 vCPUs (AMD EPYC).", "r²SCAN single point, with a search for lower states, in our DFT code, 2 runs (54 atoms): 27 to 31 s each on 8 vCPUs (AMD EPYC).", "r²SCAN single point of a reference in our DFT code, 2 runs (2 to 4 atoms): 3 to 5 s each on 8 vCPUs (AMD EPYC)."]}